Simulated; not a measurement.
{"formula": "BiSn4Te2Se", "space_group": "P2/m", "property": "orbital make-up of the electronic states", "method": {"name": "r²SCAN+rVV10, with Löwdin's projections of the states", "program": "our DFT code", "known_error": "In our tests on 61 crystals, our DFT code and VASP agreed within 0.05 eV on a centre and 1 point on a share nine times in ten, but another choice of orbitals often changes a share by 10 to 60% of itself, and typically moves a centre by 0.1 eV, or by 0.3 for an early metal's d and 0.7 for a metal's p."}, "notes": ["Our DFT code projects the states on free atoms' orbitals, made orthogonal by Löwdin's method, and our own script averages over energy, so counts and shares are approximate.", "A shell's centre is the mean energy of the middle 80% of its filled states, over all its element's atoms, and its marks are the means around their 10% and 90% points. Its count includes its share of the bonds, so a formally empty shell has one too.", "Energies are from the Fermi level, and states are counted down to −17 eV. A shell may have gaps between its marks, so its centre is a mean and needn't be a level. Weight in a distant band can pull a mark far out, and the centre too.", "Densities of states are of both spins, and are converged to about 5%, except beside narrow peaks and in dips. Those at the Fermi level are averaged over about 0.1 eV, so beside a steep edge they take in its tail.", "The rest of the states lies in shells that aren't named, such as most elements' outer s, or in no orbital, as between the atoms.", "These states are calculated without spin–orbit coupling, which would split Bi 6p, Se 4p, Sn 5p and Te 5p."], "values": {"filled_shells": {"Bi 6s": {"electrons_per_atom": 1.7, "centre_eV": -10.86, "lower_mark_eV": -12.0, "upper_mark_eV": -5.8}, "Bi 6p": {"electrons_per_atom": 3.3, "centre_eV": -2.76, "lower_mark_eV": -7.4, "upper_mark_eV": -0.4}, "Sn 5s": {"electrons_per_atom": 1.8, "centre_eV": -6.39, "lower_mark_eV": -9.3, "upper_mark_eV": -1.2}, "Sn 5p": {"electrons_per_atom": 2.0, "centre_eV": null, "lower_mark_eV": null, "upper_mark_eV": -0.8}, "Te 5s": {"electrons_per_atom": 1.8, "centre_eV": -11.48, "lower_mark_eV": -12.3, "upper_mark_eV": -7.3}, "Te 5p": {"electrons_per_atom": 4.3, "centre_eV": -3.03, "lower_mark_eV": -6.6, "upper_mark_eV": -0.9}, "Se 4p": {"electrons_per_atom": 4.5, "centre_eV": -3.18, "lower_mark_eV": -6.4, "upper_mark_eV": -1.1}}, "states_at_the_fermi_level_per_eV_per_atom": 0.4, "mean_states_per_eV_per_atom_in_ranges_from_the_fermi_level": {"−1.5 to 0 eV": 0.49, "−0.3 to 0 eV": 0.51, "0 to 0.3 eV": 0.34, "0 to 1.5 eV": 0.32}, "shares_at_the_fermi_level_percent": {"Sn 5p": 26, "Te 5p": 22, "Bi 6p": 21, "Sn 5s": 20, "Se 4p": 6, "Te 5s": 2, "Bi 6s": 1, "the rest": 3}, "states_at_the_fermi_level_per_eV_per_atom_of_its_element": {"Bi 6s": 0.02, "Bi 6p": 0.67, "Sn 5s": 0.16, "Sn 5p": 0.21, "Te 5s": 0.025, "Te 5p": 0.35, "Se 4p": 0.2}}, "structure": {"cell": {"a": 7.596, "b": 4.381, "c": 7.654, "beta": 109.54}, "sites": [["Bi", "1a", 0, 0, 0], ["Sn", "2m", 0.2602, 0, 0.7626], ["Sn", "2n", 0.2514, 0.5, 0.2413], ["Te", "1f", 0, 0.5, 0.5], ["Te", "1g", 0.5, 0, 0.5], ["Se", "1e", 0.5, 0.5, 0]], "relaxed_in": "r²SCAN+rVV10", "starting_structure": "a calculated one from the Alexandria database"}, "ground_state": {"method": "r²SCAN+rVV10", "program": "our DFT code", "energy_above_hull_meV_per_atom": 73, "magnetic_order": "none"}, "notes_on_the_results": {"notes": ["Part of Sn 5p lies far down, among the s bands, which pull its lower mark down to −10.8 eV, and can pull its centre too, which comes out at −3.67 eV, so neither is given as a value.", "Within 1.5 eV of the Fermi level the density of states, per eV and atom and averaged over about 0.1 eV, is highest (0.72) at +1.20 eV. Within 1.5 eV of the Fermi level it is lowest (0.019) at +0.55 eV."]}, "run_times": {"this_property": ["Our DFT code, r²SCAN+rVV10 single point with density of states (8 atoms, 200 k-points, 1,215-point k-mesh for the density of states): 43 s on 16 vCPUs (AMD EPYC)."]}}